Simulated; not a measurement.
{"formula": "LaCeBr6", "space_group": "P-6", "property": "electric field gradients and quadrupole couplings", "method": {"name": "r²SCAN+U (U = 1 eV on Ce)", "program": "dft", "known_error": "In our tests on 74 crystals, none a known magnet or with a U, 83 quadrupole couplings lay typically 10% from the measured ones, but small ones can be far off, and in four salts with nearly degenerate d orbitals Fe's Mössbauer splittings were mostly 1.6 to 3 times too large."}, "notes": ["The gradients are for atoms at rest. Vzz is the tensor's principal value of largest size. A coupling is the size of eQVzz/h, for the isotope's tabulated quadrupole moment Q (Stone, IAEA, INDC(NDS)-0833, 2021). A site's number counts its element's sites in the structure's order.", "Spin–orbit coupling is left out, which can move the gradients at and beside Ce. In our tests it moved some heavy elements' by next to nothing, and Bi's in Bi₂Se₃ by over half.", "The gradients are those of the magnetic state, whose order, uneven filling of the orbitals or slight distortion can give a site a gradient or an asymmetry that the structure's symmetry forbids. Where it makes a site's atoms differ, the largest is given. An NQR line leaves out the hyperfine field of that order, which would split it.", "The remaining notes are on the crystal's structure and ground state.", "In our tests on UO₂, CeO₂ and CeF₃, the gap in r²SCAN+U was about 1 to 3 eV too narrow (against the measured gaps in Chen and Kaltsoyannis, J. Phys. Chem. C 126, 11426, 2022; Lukens et al., Chemical Science, 2023; and Itoh et al., Journal of Luminescence, 2009).", "r²SCAN+U can choose the wrong magnetic order, or give one to a crystal that really has none."], "caution": "The crystal's structure or ground state is in some doubt; see the notes after the results.", "structure": {"cell": {"a": 8.078, "c": 4.472}, "sites": [["La", "1a", 0, 0, 0], ["Ce", "1d", "1/3", "2/3", 0.5], ["Br", "3j", 0.0565, 0.4224, 0], ["Br", "3k", 0.2797, 0.2469, 0.5]], "relaxed_in": "r²SCAN+U (U = 1 eV on Ce)", "starting_structure": "a calculated one from the Open Quantum Materials Database"}, "values": {"sites": {"La": {"Vzz_1e21_V_per_m2": -4.34, "asymmetry": 0.0, "isotope": "139La", "quadrupole_coupling_size_MHz": 21.6, "highest_NQR_line_MHz": 4.63}, "Ce": {"Vzz_1e21_V_per_m2": null}, "Br1": {"Vzz_1e21_V_per_m2": -9.79, "asymmetry": 0.42, "Vzz_axis": "at right angles to c", "isotope": "79Br", "quadrupole_coupling_size_MHz": 73.1, "highest_NQR_line_MHz": 37.6}, "Br2": {"Vzz_1e21_V_per_m2": -9.11, "asymmetry": 0.6, "Vzz_axis": "at right angles to c", "isotope": "79Br", "quadrupole_coupling_size_MHz": 68.0, "highest_NQR_line_MHz": 36.0}}}, "ground_state": {"method": "r²SCAN+U", "program": "dft", "energy_above_hull_meV_per_atom": 0, "magnetic_order": "ferromagnetic", "kind_of_order_is_decided_in_this_method": false}, "notes_on_the_results": {"notes": ["In 10²¹ V/m², Vzz comes out as −4.19 (asymmetry 0.00) at Ce. That isn't given as a value, since the f shell may be partly filled, and this calculation can't be relied on for which of its orbitals are filled.", "By Löwdin's projections, Br1's p orbital along the axis of Vzz holds 1.85 electrons, and the two across it 1.76 each on average; Br2's p orbital along the axis of Vzz holds 1.85 electrons, and the two across it 1.76 each on average. These counts move charge from anions to cations, so they compare only between sites with like neighbours, and to about 0.03 electron. In our tests an imbalance of under 0.2 electron followed the gradient poorly.", "The remaining notes are on the crystal's structure and ground state.", "The magnetic order is undecided, since the lowest states are too close to rank with confidence.", "The gap depends on the order: in r²SCAN+U and on the same k-points, another state, with opposed spins and no net moment, has a gap that is 0.07 eV wider.", "The electrons with a U may settle in several states, and this is the lowest that a search found in this cell."]}, "run_times": {"this_property": ["r²SCAN+U single point with electric field gradients (8 atoms, 162 k-points, spin-polarised): 3.3 min on 4 vCPUs (Intel Xeon).", "r²SCAN+U single point (8 atoms, 162 k-points, spin-polarised): 2.8 min on 4 vCPUs (Intel Xeon).", "Together these used 24 vCPU-minutes."]}}